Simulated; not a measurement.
{"formula": "LiSr2NH2", "space_group": "Pnma", "property": "band gap under pressure", "method": {"name": "r²SCAN, from cells of slightly less and more volume with the shape and atoms relaxed, at 0 K", "program": "dft", "known_error": "In our tests of r²SCAN on nine mostly stiff crystals without moments, the gap's dE/d ln V was on average 1.0 eV from the measured one and its dE/dP 7 meV per GPa, though a soft crystal's error per GPa can be many times that."}, "notes": ["The remaining notes are on the crystal's structure and ground state.", "The gap in r²SCAN is typically 20 to 30% too narrow, by our tests."], "caution": "Some of these results are doubtful; see the notes after them.", "structure": {"cell": {"a": 7.23, "b": 3.797, "c": 14.646}, "sites": [["Li", "4c", 0.1199, 0.25, 0.2264], ["Sr", "4c", 0.1181, 0.25, 0.916], ["Sr", "4c", 0.1403, 0.25, 0.6043], ["N", "4c", 0.1278, 0.25, 0.0951], ["H", "4c", 0.1149, 0.25, 0.4308], ["H", "4c", 0.3575, 0.25, 0.7722]], "relaxed_in": "r²SCAN", "starting_structure": "a calculated one from the Materials Project"}, "values": {"gap_slope_with_pressure_meV_per_GPa": 16.7, "gap_slope_with_log_volume_eV": -0.52, "least_direct_gap_slope_with_log_volume_eV": -1.5, "hydrostatic_bulk_modulus_GPa": 31.4}, "ground_state": {"method": "r²SCAN", "program": "dft", "energy_above_hull_meV_per_atom": 46, "band_gap_eV": 1.8, "magnetic_order": "none"}, "notes_on_the_results": {"notes": ["With 2% less and more volume (steps of 0.02 in ln V), and the shape and atoms relaxed, the pressure changes by +0.64 and −0.61 GPa, which is a bulk modulus of 31.4 GPa. Each 1% of volume changes a by 0.25%, b by 0.04% and c by 0.71%.", "The r²SCAN gap changes by +12 meV when squeezed and by −9 meV when stretched, so dE/d ln V is −0.52 eV and dE/dP is 16.7 meV per GPa.", "The least direct gap changes by +33 meV when squeezed and by −27 meV when stretched, so its dE/d ln V is −1.50 eV and its dE/dP is 47.7 meV per GPa.", "A slope of under 1 eV in the volume is within the method's error, so even its sign is unsure."]}, "run_times": {"this_property": ["r²SCAN relaxation in a fixed cell, 8 runs (24 atoms, 96 k-points): from 13 s (3 steps) to 27 s (4 steps) on 16 vCPUs (AMD EPYC), summing to 2.5 min.", "r²SCAN single point with band energies, 3 runs (24 atoms, 24 k-points): from 10 s (bands at 36 k-points) to 12 s (bands at 41 k-points) on 16 vCPUs (AMD EPYC), summing to 33 s.", "Together these used 48 vCPU-minutes."]}}